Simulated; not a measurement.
{"formula": "BaGeO3", "space_group": "P2_12_12_1", "property": "point defect", "of": {"defect": "As on Ge's site"}, "method": {"name": "HSE06 supercell at one k-point, with the atoms held where r²SCAN left them after a search in PBEsol, and corrected for its size", "program": "VASP 6.6.1, with our DFT code for the band gap and the permittivities, and pydefect 0.10.1 for the correction", "known_error": "Twenty donors' levels were 0.13 eV from measured ones on average, but the eight deeper than 0.1 eV were 0.3 off and the worst 1.2."}, "notes": ["Charges from +1 to −1 were calculated, in a supercell of 80 atoms whose images lie 10.9 Å apart. There, at one mean-value k-point, away from Γ, VASP relaxed nine defect structures with PBEsol, and then, with r²SCAN, the best at each charge that the defect held. A relaxation stops, often at its first step in the second functional, once it is predicted to gain under 4 meV more in the first or 8 meV in the second, and that gain is counted. One that runs out of steps may have up to 50 meV left. The size correction (after Kumagai and Oba) uses a static permittivity of 10.2 to 11.7 by axis.", "Only the nearest neighbours are listed, so longer bonds may be left out.", "The remaining notes are on the crystal's structure and ground state.", "A real form can lie above another if it is made at high pressure or temperature. DFT can also misrank two forms, as r²SCAN puts rutile above anatase, and hcp Co above bcc.", "The gap in r²SCAN is typically 20 to 30% too narrow, by our tests."], "caution": "Some of these results are doubtful; see the notes after them.", "values": {"host_band_gap_eV": 5.49, "stable_charges": [1, -1], "transition_levels": [{"charges": "+1/-1", "above_valence_band_eV": 3.89, "below_conduction_band_eV": 1.6}]}, "structure": {"cell": {"a": 4.625, "b": 5.735, "c": 12.875}, "sites": [["Ba", "4a", 0.2237, 0.1828, 0.3606], ["Ge", "4a", 0.1742, 0.8074, 0.5762], ["O", "4a", 0.2099, 0.2865, 0.9492], ["O", "4a", 0.2368, 0.1026, 0.5884], ["O", "4a", 0.2443, 0.6156, 0.6757]], "relaxed_in": "r²SCAN", "starting_structure": "a calculated one from the Materials Project"}, "ground_state": {"method": "r²SCAN", "program": "our DFT code", "energy_above_hull_meV_per_atom": 15, "magnetic_order": "none"}, "notes_on_the_results": {"notes": ["VASP then ran HSE06 on three of the defect's structures and on the perfect cell, with the atoms held. Those are the states that were stable in r²SCAN or might become so, and the hybrid hasn't tested any other charge. The valence-band top is the perfect cell's highest level, moved by r²SCAN's step from its k-point to the true top, and the gap of 5.5 eV is HSE06's by our DFT code.", "As the Fermi level rises through the gap, the defect's charge goes from +1 to −1. (+1/−1) lies 3.89 eV above the valence-band top and 1.60 eV below the conduction-band bottom. It takes more than one electron at once (negative U), and there the charge 0 lies 0.58 eV higher.", "Counting from the valence-band top, the study from r²SCAN's energies, in the same gap, has (+1/−1) at 3.77 eV.", "At a charge of +1, it has 4 O at 1.67 to 1.75 Å, where Ge had 4 O at 1.72 to 1.81 Å. At a charge of −1, it has 3 O at 1.75 to 1.91 Å, where Ge had 4 O at 1.72 to 1.81 Å (of which 1 O is now 2.86 Å away), and lies 0.4 Å off the site, and 3 O atoms have moved 0.7 to 0.9 Å off their sites.", "HSE06 often makes so wide a gap too narrow, by a few tenths of an eV or, in the widest, by over 2 eV, so levels may lie further from one edge or both than is given, and one just inside the true gap may be missed.", "The remaining notes are on the crystal's structure and ground state.", "The crystal lies 15 meV per atom above another structure of this formula, one from OQMD in space group C2/c."]}, "run_times": {"this_property": ["Our DFT code, r²SCAN single point (20 atoms, 24 k-points): 19 s on 4 vCPUs (Intel Xeon 6975P-C).", "Our DFT code, HSE06 single point with band energies (20 atoms, 18 k-points, bands at 2 k-points): 2.7 min on 16 vCPUs (Intel Xeon).", "Our DFT code, r²SCAN single point with band energies (20 atoms, 64 k-points, bands at 4 k-points): 25 s on 4 vCPUs (Intel Xeon 6975P-C).", "Our DFT code, r²SCAN DFPT Γ-point phonons, permittivity and Born charges with their ground state (20 atoms, 24 k-points, further k-points of its own for the field's response): 7.3 min on 4 vCPUs (Intel Xeon Platinum 8259CL).", "pydefect, finite-size charge corrections, 10 runs: 2 to 3 s each on 4 vCPUs, summing to 25 s.", "Its runs, timed or not, include those on the perfect crystal, and the semilocal search for the defect's structures."]}}